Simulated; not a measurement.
{"formula": "Cs2PbCl4", "space_group": "I4/mmm", "property": "relaxed structure and formation energy", "method": {"name": "r²SCAN+rVV10", "program": "dft"}, "notes": ["A learned potential took the relaxation's first steps, and DFT finished it. No distortion of lower symmetry was looked for, except any that an order of spins or orbitals brings, so the crystal may be unstable against one.", "The values with spin–orbit coupling rest on a further run, with no atom moved. All the others leave it out. In our tests on four compounds of Pb, formation energies lay 0.12 eV per atom below measured enthalpies on average without the coupling, and 0.03 below with it.", "The hull is built from a list of measured and predicted phases of these elements, in the same method. Most of those were relaxed by a learned potential and then loosely by DFT, which in a few left the potential's cell as it was.", "Without spin–orbit coupling, which lowers free atoms of Tl, Pb, Bi and Po, the cohesive energy is too high.", "A label such as Cl1 counts that element's sites, in the structure's order.", "The formation energy is relative to bcc Cs, fcc Pb and Cl₂ molecules.", "Our list of phases has no other structure of this formula, so none was compared.", "Without spin–orbit coupling, the gap in r²SCAN+rVV10 of a halide of Tl or Pb is typically about 10% too narrow.", "With spin–orbit coupling a gap in r²SCAN+rVV10 is usually too narrow, so it needn't be nearer the real one than the gap without."], "values": {"formation_energy_eV_per_atom": -1.95, "energy_above_hull_meV_per_atom": 31, "cohesive_energy_eV_per_atom": 3.37, "band_gap_eV": 2.88, "gap_is_direct": true, "least_direct_gap_eV": 2.88, "density_g_per_cm3": 3.79, "volume_Å3_per_atom": 38.48, "magnetic_order": "none", "formation_energy_with_spin_orbit_eV_per_atom": -1.907, "band_gap_with_spin_orbit_eV": 1.97, "least_direct_gap_with_spin_orbit_eV": 1.97, "dimensions_of_bonding": 3, "is_polar": false, "nearest_neighbours_Å": {"Pb–Cl": 2.8, "Cs–Cl": 3.36}, "neighbours": {"Cs": "9 Cl (1 at 3.36, 4 at 3.69 and 4 at 3.98 Å)", "Pb": "6 Cl (4 at 2.80 and 2 at 2.85 Å) [PbCl₆ octahedron]", "Cl1": "2 Pb at 2.80 Å (180° apart) and 4 Cs at 3.69 Å", "Cl2": "1 Pb at 2.85 Å and 5 Cs (1 at 3.36 and 4 at 3.98 Å)"}, "lowest_mixture_of_other_formulas": [{"formula": "Cs4PbCl6", "space_group": "R-3c", "share_of_atoms": 0.673, "formation_energy_eV_per_atom": -2.113, "structure_is_from": "the Materials Project"}, {"formula": "CsPb2Cl5", "space_group": "I4/mcm", "share_of_atoms": 0.327, "formation_energy_eV_per_atom": -1.71, "structure_is_from": "the Materials Project"}], "energy_above_that_mixture_meV_per_atom": 31}, "structure": {"cell": {"a": 5.591, "c": 17.233}, "sites": [["Cs", "4e", 0, 0, 0.3604], ["Pb", "2a", 0, 0, 0], ["Cl", "4c", 0, 0.5, 0], ["Cl", "4e", 0, 0, 0.1656]], "relaxed_in": "r²SCAN+rVV10", "before_relaxation": {"source": "a calculated one, made by putting other elements into a structure from the Materials Project or the Crystallography Open Database and relaxing it with the learned potential PET-OMat", "space_group": "I4/mmm", "cell": {"a": 5.713, "c": 17.57}, "sites": [["Cs", "4e", 0, 0, 0.3579], ["Pb", "2a", 0, 0, 0], ["Cl", "4c", 0, 0.5, 0], ["Cl", "4e", 0, 0, 0.1641]]}}, "notes_on_the_results": {"notes": ["Through its 6 Cl, Pb shares corners with 4 Pb (Pb–Cl–Pb 180°). That count leaves out Cs.", "The relaxed crystal is itself among the listed phases, one from OQMD.", "No moments survive from a start with parallel spins.", "The band gap is direct, at the zone-boundary point k = (0.5, 0.5, 0). Here k is in the reciprocal axes of the conventional cell."], "on_the_method": {"known_error": "On compounds with a large volume per atom in our tests, it missed measured formation enthalpies by 0.06 eV per atom and volumes by 1.7% on average. Its competing phases and elements may have used any of our builds. Put on one zero, their energies agreed within 0.13 meV per atom in nine of ten, but about one magnetic run in fifty ended in another state."}}, "run_times": {"relaxation_and_ground_state": ["The learned potential PET-MAD, first guess at the structure, which DFT may not use (7 atoms): 10 s on 4 vCPUs (AMD EPYC).", "r²SCAN+rVV10 single point, 2 runs (7 atoms, 32 k-points): 5 s and 8 s (spin-polarised) on 4 vCPUs (Intel Xeon).", "r²SCAN+rVV10 relaxation (7 atoms, 32 k-points, 6 steps): 11 s on 4 vCPUs (Intel Xeon).", "r²SCAN+rVV10 relaxation (7 atoms, 147 k-points, 5 steps): 15 s on 16 vCPUs (Intel Xeon).", "r²SCAN+rVV10 single point with band energies, 2 runs (7 atoms, 32 k-points): 16 s (bands at 16 k-points) and 18 s (bands at 51 k-points) on 4 vCPUs (Intel Xeon).", "r²SCAN+rVV10+SOC single point with band energies (7 atoms, 32 k-points, bands at 7 k-points): 11 s on 4 vCPUs (Intel Xeon).", "r²SCAN+rVV10+SOC single point with band energies (7 atoms, 32 k-points, with a search for the band edges over many further k-points): 9 s on 16 vCPUs (Intel Xeon).", "Together these used 12 vCPU-minutes."]}}